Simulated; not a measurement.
{"material": "amorphous SiO₂/largely crystalline HfO₂ with an oxide layer of 75% Sn and 25% Sr", "family": "dipole layers between amorphous silica and largely crystalline hafnia", "design": {"dopant": "Sr", "codopant": "Sn", "share": 75}, "added_cations_1e14_per_cm2": {"Sn": 5.44, "Sr": 1.81}, "method": "Learned potentials made this structure. NEP89 quenched the two films, and PET-MAD relaxed them, and then, with every mass set to 25 u, melted the middle of the stack at 5000 K, held it at 3200 K for 4.5 ps, cooled it to 1400 K in 9 ps and then to 100 K, and relaxed it. r²SCAN at 500 eV (PAW, Γ point, dipole correction) then relaxed it for up to 12 steps, towards 0.12 eV/Å. Atoms tagged 0 stayed where the potentials put them, and those tagged 2 moved as one body. The undoped stacks' and crystalline oxides' values were calculated beforehand in the DFT code, with the same PAW files. A threshold shift is the vacuum step of a blank, which is the same stack with a layer of HfO₂, less this stack's.", "check_against_measurements": "This method missed its check: for six elements, differences between mean shifts were 0.32 V off, where 0.25 was allowed and predicting no change gives 0.44. That supports a large change's direction, and not its size. The other quantities are unchecked. No measured shift was compared for Sn. Measured with Sr alone, in other stacks: the most negative of five caps of unknown dose (Kirsch et al., Applied Physics Letters, 2008), whose shifts were 0.25 to 0.6 V in size (Sivasubramani et al., VLSI Symposium 2007).", "limits": "There is no silicon channel, gate metal or fixed charge, and the layer was put at the interface by hand. The potentials have no explicit long-range electrostatics. PET-MAD's energies favour large dipoles more than r²SCAN's do, so it probably exaggerates differences between layers. The slab's free faces can set its gap. The melt's height is fixed by an assumed volume for each oxide, which the added thickness mostly repeats.", "note": "This is one small glass. Its step scatters from glass to glass by 0.6 to 1.2 V, depending on the layer, so only the mean of many is a prediction. A state's shares are as the DFT code divides it among the atoms, and another division would give other shares.", "zero_of_the_shifts": "The blank only adds HfO₂ to HfO₂, which should shift nothing, yet its vacuum step lies 0.26 ± 0.05 V from that of the stack with no layer, for an unknown cause. So the zero of these shifts is unsure by about that much, and those from the blank were mostly more negative than the measured ones.", "threshold_shift_of_all_cells_V": {"mean": -0.288, "standard_error": 0.073, "cells": 123, "mean_from_the_stack_with_no_layer": -0.022}, "r2SCAN": {"vacuum_step_hafnia_less_silica_eV": 0.585, "slab_gap_eV": 2.964, "highest_filled_state_shares": {"O": 0.96, "Si": 0.0, "Hf": 0.02, "Sn": 0.02, "Sr": 0.01}, "lowest_empty_state_shares": {"O": 0.61, "Si": 0.13, "Hf": 0.01, "Sn": 0.11, "Sr": 0.13}, "threshold_shift_V": -1.967, "largest_force_left_eV_per_angstrom": 0.068, "dopants": {"Sn": {"effective_coordination_number": 4.92, "oxygen_bond_angstrom": 2.02, "share_of_its_oxygens_on_Si": 0.38, "share_of_its_oxygens_on_Hf": 0.54}, "Sr": {"effective_coordination_number": 4.75, "oxygen_bond_angstrom": 2.483, "share_of_its_oxygens_on_Si": 0.73, "share_of_its_oxygens_on_Hf": 0.09}}, "Si_O_Si_bridges": 42, "oxygens_on_one_Si": 13, "O_O_bonds": 0}, "structure_from_the_learned_potentials": {"cell_angstrom": [10.5, 10.5, 29.0], "elements": "O O O O O O O O Si O Si O O O Si O Si O O Si O Si O O Si Si Si O O O Si O O O Si O Si O O O Si O O O O O O O O Si Si Si Si O Si O O O O Si O O Si O Si O Si O O O Si Si Hf O O Hf Hf O O O O Hf O O O O O Hf O Hf O O O O Hf O O Hf O Hf O Hf O O O O O O Hf O O O O Hf Hf Hf O Hf O O Hf O O O Hf O Hf O O O Hf Hf O O Hf O Hf O O O Hf O Hf O O Sn Sn O Sr Sr O O Sn Sn O Sn O O Sn O O O O O O O", "tags": "0010101011011011001010000001111001010101011010001010001011110011101010112121222212122121111211212112121222112222121121221121221221221121111212111111111111111111111111", "positions_angstrom": [[5.346, 7.885, 5.324], [6.791, 5.822, 5.725], [6.788, 8.626, 9.131], [0.037, 2.566, 6.54], [6.546, 5.387, 11.835], [3.437, 4.273, 7.959], [0.5, 2.756, 12.116], [1.665, 0.792, 5.572], [2.428, 8.542, 10.098], [6.811, 0.635, 10.053], [1.586, 2.216, 6.334], [7.008, 4.804, 9.35], [10.089, 7.426, 10.74], [2.336, 8.826, 7.071], [7.552, 10.006, 9.11], [1.755, 3.385, 9.794], [7.77, 0.373, 6.173], [4.191, 5.452, 5.701], [9.134, 5.573, 12.379], [1.474, 7.513, 7.547], [8.402, 1.917, 11.62], [8.383, 5.905, 5.994], [7.542, 0.557, 7.769], [5.347, 9.317, 7.521], [9.937, 8.491, 5.784], [5.214, 8.133, 8.636], [2.143, 9.734, 5.71], [6.385, 1.518, 14.994], [2.597, 8.482, 11.724], [3.848, 8.851, 9.39], [10.066, 9.043, 10.524], [5.153, 6.782, 7.72], [8.458, 3.424, 7.86], [3.99, 7.851, 16.672], [2.932, 2.97, 8.774], [1.212, 0.092, 12.933], [5.375, 6.476, 6.123], [5.73, 2.354, 11.666], [8.534, 5.994, 7.62], [1.062, 9.525, 10.053], [9.028, 3.075, 6.362], [9.215, 6.275, 15.917], [9.65, 4.98, 9.824], [8.937, 9.77, 5.874], [1.103, 5.228, 11.516], [9.098, 7.178, 5.248], [3.725, 9.862, 5.269], [1.899, 6.135, 6.768], [9.104, 9.671, 9.357], [8.52, 4.809, 8.73], [5.908, 5.583, 10.38], [2.922, 4.879, 6.528], [5.168, 9.394, 5.892], [10.449, 7.977, 7.239], [7.975, 1.592, 15.281], [0.84, 8.941, 5.006], [5.334, 6.992, 10.033], [3.098, 3.316, 12.009], [9.426, 9.75, 11.865], [4.406, 3.059, 11.108], [6.382, 10.398, 5.459], [2.355, 1.893, 7.721], [10.142, 5.852, 11.149], [4.056, 2.208, 9.683], [6.954, 1.242, 11.593], [8.192, 1.866, 5.665], [2.471, 9.587, 12.989], [2.261, 3.598, 5.737], [1.838, 7.302, 9.12], [8.988, 4.465, 5.51], [1.582, 3.666, 11.406], [7.644, 6.13, 12.784], [4.037, 2.425, 23.569], [2.177, 9.466, 18.442], [2.748, 4.178, 23.939], [5.471, 7.881, 17.968], [1.371, 4.177, 22.47], [0.249, 9.428, 22.173], [8.029, 5.92, 21.979], [8.023, 9.422, 21.978], [7.124, 5.786, 14.255], [4.033, 9.425, 23.57], [6.342, 2.348, 18.453], [5.502, 5.926, 22.172], [5.188, 7.675, 23.99], [7.903, 4.472, 17.983], [2.775, 9.426, 21.987], [9.22, 9.336, 16.581], [3.995, 4.211, 19.202], [0.281, 3.876, 18.781], [1.797, 2.373, 18.36], [7.993, 7.674, 23.931], [7.299, 0.701, 20.324], [0.13, 4.187, 16.901], [1.37, 7.678, 22.471], [9.374, 6.954, 19.18], [2.742, 0.676, 23.941], [3.532, 9.555, 19.98], [1.67, 7.652, 20.437], [4.039, 5.925, 23.567], [9.72, 2.02, 18.858], [6.622, 4.177, 22.464], [4.206, 0.896, 20.045], [10.434, 7.678, 23.994], [5.189, 4.176, 23.992], [2.745, 7.678, 23.943], [2.236, 5.692, 15.037], [6.116, 6.116, 18.595], [9.282, 9.425, 23.562], [2.779, 5.929, 21.986], [0.251, 2.428, 22.173], [5.498, 9.428, 22.174], [5.764, 4.777, 16.226], [9.284, 2.427, 23.563], [5.063, 0.099, 14.577], [0.674, 0.662, 18.499], [5.185, 0.677, 23.994], [3.051, 2.429, 19.923], [7.992, 0.678, 23.927], [10.432, 0.676, 23.991], [0.544, 7.802, 18.833], [9.187, 8.734, 14.77], [7.995, 4.179, 23.94], [7.012, 7.668, 20.396], [6.615, 0.677, 22.462], [8.026, 2.434, 21.979], [7.637, 9.382, 19.616], [0.254, 5.928, 22.178], [10.436, 4.175, 23.993], [1.622, 0.674, 20.342], [1.368, 0.677, 22.469], [9.283, 5.924, 23.565], [9.291, 4.266, 20.07], [0.62, 10.406, 16.599], [6.618, 7.677, 22.461], [5.508, 9.471, 19.137], [2.895, 5.892, 19.877], [7.497, 8.648, 17.666], [1.69, 4.12, 20.382], [2.777, 2.423, 21.987], [7.886, 5.804, 19.779], [5.499, 2.428, 22.174], [7.884, 2.57, 19.712], [6.689, 4.163, 20.376], [4.02, 7.504, 19.481], [10.062, 1.099, 12.538], [0.634, 5.866, 15.998], [8.374, 0.611, 16.528], [6.222, 2.51, 8.566], [4.4, 6.421, 14.686], [7.558, 7.676, 12.366], [4.74, 4.447, 10.367], [5.751, 4.172, 18.122], [7.821, 9.239, 13.493], [0.727, 7.867, 16.768], [7.831, 4.861, 15.935], [9.756, 9.575, 18.848], [6.595, 0.062, 12.607], [2.382, 9.186, 16.281], [3.773, 0.079, 16.041], [8.795, 0.801, 14.051], [6.176, 8.982, 14.699], [8.468, 3.112, 15.302], [1.439, 5.91, 18.5], [2.446, 8.646, 14.333], [3.821, 10.489, 13.022]]}, "structure_after_r2SCAN": {"cell_angstrom": [10.5, 10.5, 29.0], "elements": "O O O O O O O O Si O Si O O O Si O Si O O Si O Si O O Si Si Si O O O Si O O O Si O Si O O O Si O O O O O O O O Si Si Si Si O Si O O O O Si O O Si O Si O Si O O O Si Si Hf O O Hf Hf O O O O Hf O O O O O Hf O Hf O O O O Hf O O Hf O Hf O Hf O O O O O O Hf O O O O Hf Hf Hf O Hf O O Hf O O O Hf O Hf O O O Hf Hf O O Hf O Hf O O O Hf O Hf O O Sn Sn O Sr Sr O O Sn Sn O Sn O O Sn O O O O O O O", "tags": "0010101011011011001010000001111001010101011010001010001011110011101010112121222212122121111211212112121222112222121121221121221221221121111212111111111111111111111111", "positions_angstrom": [[5.346, 7.885, 5.324], [6.791, 5.822, 5.725], [6.83, 8.578, 9.068], [0.037, 2.566, 6.54], [6.581, 5.536, 11.928], [3.437, 4.273, 7.959], [0.52, 2.84, 12.141], [1.665, 0.792, 5.572], [2.474, 8.552, 10.1], [6.86, 0.54, 10.092], [1.586, 2.216, 6.334], [7.067, 4.827, 9.442], [10.16, 7.41, 10.668], [2.336, 8.826, 7.071], [7.589, 9.962, 9.1], [1.766, 3.349, 9.806], [7.77, 0.373, 6.173], [4.191, 5.452, 5.701], [9.214, 5.488, 12.234], [1.474, 7.513, 7.547], [8.522, 1.842, 11.577], [8.383, 5.905, 5.994], [7.542, 0.557, 7.769], [5.347, 9.317, 7.521], [9.937, 8.491, 5.784], [5.214, 8.133, 8.636], [2.143, 9.734, 5.71], [6.743, 1.476, 15.083], [2.67, 8.537, 11.715], [3.882, 8.865, 9.378], [10.148, 9.03, 10.501], [5.153, 6.782, 7.72], [8.458, 3.424, 7.86], [4.525, 7.813, 16.705], [2.932, 2.97, 8.774], [1.477, 0.222, 12.841], [5.375, 6.476, 6.123], [5.814, 2.274, 11.627], [8.534, 5.994, 7.62], [1.12, 9.529, 9.987], [9.028, 3.075, 6.362], [9.8, 6.071, 15.432], [9.752, 4.971, 9.717], [8.937, 9.77, 5.874], [1.21, 5.255, 11.446], [9.098, 7.178, 5.248], [3.725, 9.862, 5.269], [1.899, 6.135, 6.768], [9.139, 9.651, 9.37], [8.52, 4.809, 8.73], [5.95, 5.617, 10.461], [2.922, 4.879, 6.528], [5.168, 9.394, 5.892], [10.449, 7.977, 7.239], [8.334, 1.551, 15.347], [0.84, 8.941, 5.006], [5.339, 6.99, 10.037], [3.145, 3.26, 12.005], [9.634, 9.727, 11.887], [4.466, 3.012, 11.13], [6.382, 10.398, 5.459], [2.355, 1.893, 7.721], [10.239, 5.834, 11.051], [4.086, 2.232, 9.67], [7.075, 1.165, 11.618], [8.192, 1.866, 5.665], [2.674, 9.629, 13.009], [2.261, 3.598, 5.737], [1.889, 7.302, 9.109], [8.988, 4.465, 5.51], [1.647, 3.678, 11.413], [7.834, 6.136, 12.802], [4.834, 2.366, 23.673], [2.787, 9.386, 18.484], [3.545, 4.12, 24.043], [6.081, 7.852, 17.992], [2.168, 4.118, 22.573], [1.046, 9.369, 22.277], [8.826, 5.862, 22.083], [8.82, 9.364, 22.082], [7.437, 5.711, 14.285], [4.831, 9.366, 23.674], [7.163, 2.338, 18.502], [6.299, 5.868, 22.276], [5.985, 7.617, 24.094], [8.568, 4.614, 17.948], [3.572, 9.367, 22.091], [9.762, 9.377, 16.68], [4.72, 4.144, 19.319], [1.024, 3.862, 18.842], [2.471, 2.316, 18.447], [8.79, 7.615, 24.035], [8.012, 0.638, 20.432], [0.789, 4.265, 16.985], [2.168, 7.62, 22.575], [10.088, 6.877, 19.192], [3.54, 0.617, 24.045], [4.165, 9.51, 20.048], [2.38, 7.617, 20.525], [4.836, 5.866, 23.671], [10.413, 1.976, 18.913], [7.42, 4.118, 22.568], [4.898, 0.835, 20.05], [11.231, 7.619, 24.098], [5.987, 4.117, 24.096], [3.542, 7.62, 24.047], [2.755, 5.602, 14.859], [6.75, 6.129, 18.704], [10.079, 9.366, 23.666], [3.576, 5.87, 22.09], [1.049, 2.369, 22.277], [6.295, 9.369, 22.278], [6.324, 4.701, 16.36], [10.081, 2.368, 23.667], [5.412, 0.084, 14.567], [1.338, 0.596, 18.607], [5.982, 0.618, 24.098], [3.757, 2.371, 20.001], [8.789, 0.62, 24.031], [11.229, 0.618, 24.095], [1.26, 7.708, 18.885], [9.547, 8.737, 14.891], [8.792, 4.12, 24.044], [7.778, 7.605, 20.509], [7.412, 0.619, 22.566], [8.823, 2.376, 22.083], [8.305, 9.321, 19.705], [1.052, 5.87, 22.282], [11.234, 4.116, 24.097], [2.361, 0.578, 20.421], [2.166, 0.618, 22.573], [10.081, 5.866, 23.669], [9.998, 4.215, 20.082], [1.169, 10.349, 16.704], [7.415, 7.618, 22.565], [6.176, 9.384, 19.217], [3.623, 5.84, 19.988], [8.134, 8.579, 17.742], [2.417, 4.062, 20.48], [3.574, 2.365, 22.091], [8.594, 5.78, 19.833], [6.296, 2.369, 22.278], [8.635, 2.486, 19.834], [7.437, 4.117, 20.443], [4.661, 7.478, 19.497], [10.242, 1.095, 12.504], [1.179, 5.817, 15.858], [8.839, 0.595, 16.561], [6.314, 2.492, 8.739], [4.962, 6.252, 14.837], [7.842, 7.701, 12.469], [4.837, 4.429, 10.464], [6.488, 4.152, 18.269], [8.158, 9.232, 13.628], [1.288, 7.726, 16.797], [8.355, 4.828, 15.918], [10.384, 9.528, 18.938], [6.827, 0.011, 12.681], [2.879, 9.099, 16.315], [4.187, 0.046, 16.06], [9.061, 0.747, 14.051], [6.514, 8.967, 14.796], [8.896, 3.043, 15.304], [2.177, 5.847, 18.634], [2.587, 8.715, 14.358], [4.077, 10.446, 13.052]]}, "run_times": ["melt and quench of 2 cells with the learned potential PET-MAD, 64 runs (166 atoms): 2,169 to 5,450 s each on 4 vCPUs (AMD EPYC, Intel Xeon).", "r²SCAN relaxation, 127 runs (166 atoms): 110 to 1,096 s each on 16 vCPUs (AMD EPYC, Intel Xeon).", "HSE06 single point, 4 runs (166 atoms): 696 to 1,161 s each on 16 vCPUs (Intel Xeon)."]}